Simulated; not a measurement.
{"formula": "LaNiZn4", "space_group": "P-6m2", "property": "relaxed structure and formation energy", "method": {"name": "r²SCAN", "program": "dft", "known_error": "On alloys and other crystals with few anions or none in our tests, it missed measured formation enthalpies by 0.05 eV per atom and volumes by 1.5% on average. Its competing phases and elements may have used one too. Put on one zero, their energies agreed within 0.13 meV per atom in nine of ten, but about one magnetic run in fifty ended in another state."}, "notes": ["A learned potential took the relaxation's first steps, and DFT finished it. No distortion of lower symmetry was looked for, except any that an order of spins or orbitals brings, so the crystal may be unstable against one.", "The hull is built from a list of measured and predicted phases of these elements, in the same method. Most of those were relaxed by a learned potential and then loosely by DFT, which in a few left the potential's cell as it was.", "In our tests the cohesive energies of 22 transition metals missed by 0.4 eV per atom on average, and a compound carries its elements' errors in proportion.", "The states at the Fermi level are averaged over about 0.1 eV.", "A label such as Zn1 counts that element's sites, in the structure's order.", "The formation energy is relative to double hcp La, ferromagnetic fcc Ni and hcp Zn.", "Our list of phases has no other structure of this formula, so none was compared.", "The relaxed crystal is itself among the listed phases, one from the Materials Project."], "structure": {"cell": {"a": 5.288, "c": 4.197}, "sites": [["La", "1a", 0, 0, 0], ["Ni", "1c", "1/3", "2/3", 0], ["Zn", "1e", "2/3", "1/3", 0], ["Zn", "3k", 0.4955, 0.5045, 0.5]], "relaxed_in": "r²SCAN", "before_relaxation": {"source": "a calculated one from the Materials Project", "space_group": "P-6m2", "cell": {"a": 5.288, "c": 4.199}, "sites": [["La", "1a", 0, 0, 0], ["Ni", "1c", "1/3", "2/3", 0], ["Zn", "1e", "2/3", "1/3", 0], ["Zn", "3k", 0.4956, 0.5044, 0.5]]}}, "values": {"formation_energy_eV_per_atom": -0.348, "energy_above_hull_meV_per_atom": 13, "cohesive_energy_eV_per_atom": 2.76, "band_gap_eV": 0.0, "states_at_fermi_level_per_eV_per_atom": 0.54, "unenhanced_sommerfeld_coefficient_mJ_per_K2_per_mol_of_atoms": 1.28, "density_g_per_cm3": 7.5, "volume_Å3_per_atom": 16.94, "magnetic_order": "none", "dimensions_of_bonding": 3, "is_polar": false, "nearest_neighbours_Å": {"Ni–Zn": 2.57, "Zn–Zn": 2.57, "La–Ni": 3.05}, "neighbours": {"La": "3 Ni at 3.05 Å and 15 Zn (3 at 3.05 and 12 at 3.38 Å)", "Ni": "9 Zn (6 at 2.57 and 3 at 3.05 Å) and 3 La at 3.05 Å", "Zn1": "6 Zn at 2.62 Å, 3 La at 3.05 Å and 3 Ni at 3.05 Å", "Zn2": "2 Ni at 2.57 Å, 6 Zn (2 at 2.57, 2 at 2.62 and 2 at 2.71 Å) and 4 La at 3.38 Å [icosahedron]"}, "lowest_mixture_of_other_formulas": [{"formula": "LaZn4", "space_group": "Cmcm", "share_of_atoms": 0.417, "formation_energy_eV_per_atom": -0.372, "structure_is_from": "the Materials Project"}, {"formula": "LaNi2Zn3", "space_group": "P6/mmm", "share_of_atoms": 0.417, "formation_energy_eV_per_atom": -0.367, "structure_is_by_analogy": true}, {"formula": "LaNi2Zn9", "space_group": "I4_1/amd", "share_of_atoms": 0.167, "formation_energy_eV_per_atom": -0.315, "structure_is_from": "Alexandria"}], "energy_above_that_mixture_meV_per_atom": 13}, "notes_on_the_results": {"notes": ["No lower state came from starting with parallel or opposed spins."]}, "run_times": {"relaxation_and_ground_state": ["r²SCAN single point, 12 runs: from 5 s (6 atoms, 480 k-points, light settings) to 31 s (12 atoms, 216 k-points, spin-polarised, light settings) on 4 vCPUs, summing to 2.9 min.", "r²SCAN relaxation (6 atoms, 441 k-points, 5 steps): 33 s on 4 vCPUs (AMD EPYC 7R43).", "r²SCAN single point with band energies (6 atoms, 640 k-points, bands at 192 k-points): 27 s on 4 vCPUs (Intel Xeon).", "Together these used 16 vCPU-minutes."]}}